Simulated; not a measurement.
{"formula": "In7IrTaO8", "space_group": "F-43m", "property": "magnetic moments under pressure", "method": {"name": "r²SCAN, from cells of slightly less and more volume with the shape and atoms relaxed, at 0 K", "program": "dft", "known_error": "In our tests of r²SCAN on three strongly magnetic metals, the net moment's fall with pressure was within 12% of the measured one in two of them, but three times too small in YFe₂, and in 29 crystals whose d ln m/d ln V was 1 or more, another meta-GGA found no magnetic order in half, and typically differed by a factor of two in the rest."}, "notes": ["The values leave out spin–orbit coupling.", "The remaining notes are on the crystal's structure and ground state.", "Without a U, r²SCAN can turn an insulating oxide or halide with moments into a metal.", "r²SCAN can give a metal moments that are too large, or that the real one lacks, and can choose the wrong order."], "caution": "The crystal's structure or ground state is in some doubt; see the notes after the results.", "structure": {"cell": {"a": 10.354}, "sites": [["In", "4a", 0, 0, 0], ["In", "24g", 0.5022, 0.25, 0.25], ["Ir", "4c", 0.25, 0.25, 0.25], ["Ta", "4b", 0.5, 0.5, 0.5], ["O", "16e", 0.603, 0.603, 0.603], ["O", "16e", 0.8713, 0.8713, 0.8713]], "relaxed_in": "r²SCAN", "starting_structure": "a calculated one from the Open Quantum Materials Database"}, "values": {"log_moment_slope_with_log_volume": null, "hydrostatic_bulk_modulus_GPa": 114}, "ground_state": {"method": "r²SCAN", "program": "dft", "energy_above_hull_meV_per_atom": 58, "magnetic_order": "ferromagnetic", "kind_of_order_is_decided_in_this_method": false}, "notes_on_the_results": {"notes": ["With 2% less and more volume (steps of 0.02 in ln V), and the shape and atoms relaxed, in the same magnetic order, the pressure changes by +2.39 and −2.16 GPa, which is a bulk modulus of 114 GPa.", "The moments are too weak for a slope, at 0.042 μB per atom. From the squeezed cell to the stretched one, the integral of the spin density's size is 0.041, 0.042 and 0.042 μB per atom.", "The remaining notes are on the crystal's structure and ground state.", "The magnetic order is undecided, since the lowest states are too close to rank with confidence.", "The ground state's Fermi level lies about 1.1 eV above a gap of about 0.8 eV, with 1 electron between them for every 17 atoms."]}, "run_times": {"this_property": ["r²SCAN relaxation in a fixed cell, 3 runs (17 atoms, 7×7×7 k-mesh, spin-polarised): from 33 s (5 steps) to 38 s (4 steps) on 16 vCPUs (AMD EPYC), summing to 1.8 min."]}}